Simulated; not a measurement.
{"formula": "VW", "space_group": "Cmmm", "property": "Bader charges", "method": {"name": "r²SCAN, with Bader's analysis of the density", "program": "our DFT code", "known_error": "In our tests on over 100 crystals, our DFT code's and VASP's mean charges of an element differed by 0.01 e in the median, and by about 0.3 e at most, in perchlorates, where our DFT code's match a calculation with all the electrons."}, "notes": ["A Bader charge is not an oxidation state: in a salt it's usually smaller, and in an alloy it also counts how the atoms share the space.", "Our own script averages the atoms' charges, and gives any maximum of the density on a bond between two like atoms of a non-metal or metalloid to those atoms.", "Electrons between the atoms, as in an electride, count as an atom's unless the density has a maximum there.", "The values leave out spin–orbit coupling."], "structure": {"cell": {"a": 3.083, "b": 4.439, "c": 4.265}, "sites": [["V", "2a", 0, 0, 0], ["W", "2c", 0.5, 0, 0.5]], "relaxed_in": "r²SCAN", "starting_structure": "a calculated one from the Materials Project"}, "values": {"mean_charges_e": {"V": 0.64, "W": -0.64}, "mean_basin_volumes_Å3": {"V": 11.1, "W": 18.1}}, "ground_state": {"method": "r²SCAN", "program": "our DFT code", "energy_above_hull_meV_per_atom": 14, "magnetic_order": "none"}, "notes_on_the_results": {"notes": ["The remaining notes are on the crystal's structure and ground state.", "The crystal lies 14 meV per atom above another structure of this formula, one from OQMD in space group Imma."]}, "run_times": {"this_property": ["Our DFT code, r²SCAN single point with Bader charges (2 atoms, 7,488 k-points): 16 s on 4 vCPUs (AMD EPYC)."]}}